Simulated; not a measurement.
{"formula": "ZnS", "space_group": "R3m", "property": "surface energy and band edges", "of": {"face": "(0 1 -1 2)", "terminations": ["half a plane of S, with Zn at 0.54 Å, S at 0.87 Å and Zn at 1.20 Å beneath it as cut", "half a plane of S, with Zn at 0.32 Å, S at 0.87 Å, Zn at 1.20 Å and S at 1.52 Å beneath it as cut"]}, "method": {"name": "r²SCAN on a slab, with HSE06 for the band edges that are marked so", "program": "dft", "known_error": "In our tests on ten faces, ionisation energies were on average 0.4 eV off in HSE06 and 0.8 in r²SCAN, and up to 1.1 and 1.7 too low (MgO), and seven faces' affinities 0.3 and 0.4 eV off on average, and up to 0.9 and 1.2; the surface energy is untested."}, "notes": ["The band edges are the crystal's own, and leave out the face's states in the gap, which either side may hold.", "The cut leaves half of one plane on each side, and a face that ends in a whole plane can have very different values.", "The cut breaks 10.0 Zn–S (2.33 Å) bonds per nm², for the two new faces together.", "The slab's two sides differ, so its energy and stress are their means, and any pair of numbers is in the order of the terminations.", "The slab is bare and stoichiometric. A learned potential (PET-OMat) chose its cut and starting positions, from which r²SCAN relaxed it, with its middle held. A reconstruction may have been missed.", "The remaining notes are on the crystal's structure and ground state.", "The gap in r²SCAN is typically 20 to 30% too narrow, by our tests."], "caution": "Some of these results are doubtful; see the notes after them.", "structure": {"cell": {"a": 3.807, "c": 46.802}, "sites": [["Zn", "3a", 0, 0, 0], ["Zn", "3a", 0, 0, 0.1334], ["Zn", "3a", 0, 0, 0.2667], ["Zn", "3a", 0, 0, 0.4001], ["Zn", "3a", 0, 0, 0.5335], ["S", "3a", 0, 0, 0.0499], ["S", "3a", 0, 0, 0.1833], ["S", "3a", 0, 0, 0.3166], ["S", "3a", 0, 0, 0.45], ["S", "3a", 0, 0, 0.5834]], "relaxed_in": "r²SCAN", "starting_structure": "a measured one from the Crystallography Open Database", "slab": {"atoms": 120, "thickness_A": 19.6, "surface_cell": {"a": 7.61, "b": 15.75, "gamma": 90.0}}}, "values": {"mean_surface_energy_J_per_m2": 0.72, "ionisation_energy_eV": [6.5, 6.52], "electron_affinity_eV": [3.73, 3.76], "ionisation_energy_hse06_eV": [6.95, 6.97], "electron_affinity_hse06_eV": [3.52, 3.54], "filled_surface_states_above_valence_top_eV": 0.7, "empty_surface_states_below_conduction_bottom_eV": 0.18, "mean_tensile_surface_stress_averaged_over_directions_N_per_m": 0.0, "outer_atoms_move_out_from_slab_middle_A": [{"S": 0.27}, {"S": 0.3}]}, "measured": ["Measured on ZnS (cubic, F-43m): electron affinity 3.9 eV (298 K).", "Measured on ZnS (phase not stated): electron affinity 4 eV.", "Measured on ZnS (phase not stated): electron affinity 3.9 eV (300 K).", "Measured on ZnS (phase not stated): ionisation energy 7.5 eV (photothreshold).", "Measured on ZnS (phase not stated): ionisation energy 7.5 eV."], "ground_state": {"method": "r²SCAN", "program": "dft", "energy_above_hull_meV_per_atom": 0, "magnetic_order": "none"}, "notes_on_the_results": {"notes": ["Relaxing forms new Zn–S bonds of 2.49 Å in place of severed ones.", "It moves Zn atoms by up to 1.3 Å, so the values are of a face that has rearranged, and may no longer end as it was cut.", "Another cut of this face gives 0.68 J/m², as the mean of its two sides.", "Another cut of this face, which the learned potential puts about as low or lower, wasn't calculated to the end or failed a check."]}, "run_times": {"this_property": ["The learned potential PET-OMat, first guess at the structure, which DFT may not use (10 atoms): 9 s on 4 vCPUs (AMD EPYC).", "The learned potential PET-OMat, screening and relaxations of candidate slabs, 4 runs (at most 128 atoms): from 87 s (1 face) to 5.5 min (14 faces) on 16 vCPUs, summing to 10 min.", "r²SCAN relaxation in a fixed cell, 8 runs (cell with vacuum): from 62 s (40 atoms, 5 k-points, 3 steps) to 43 min (120 atoms, 6 k-points, 4 steps) on 16 vCPUs, summing to 1.9 h.", "r²SCAN single point, 20 runs: from 28 s (80 atoms, 2 k-points, cell with vacuum) to 12 min (120 atoms, 6 k-points, cell with vacuum) on 16 vCPUs, summing to 84 min.", "r²SCAN single point, 6 runs: from 11 s (10 atoms, 104 k-points) to 60 s (40 atoms, 4 k-points, cell with vacuum) on 4 vCPUs (AMD EPYC), summing to 2.8 min.", "r²SCAN single point, 2 runs (120 atoms, 32 k-points, cell with vacuum): 12 to 16 min each on 32 vCPUs.", "r²SCAN single point with band energies, 4 runs (cell with vacuum): from 3.6 min (60 atoms, 12 k-points, bands at 21 k-points) to 27 min (120 atoms, 6 k-points, bands at 14 k-points) on 16 vCPUs (AMD EPYC), summing to 68 min.", "r²SCAN single point with band energies, 2 runs (10 atoms, bands at 1 k-point): 3 s (49 k-points) and 4 s (64 k-points) on 4 vCPUs (AMD EPYC).", "HSE06 single point, 5 runs: from 29 s (10 atoms, 64 k-points) to 35 min (80 atoms, 2 k-points, cell with vacuum) on 16 vCPUs (AMD EPYC), summing to 78 min.", "Together these used 110 vCPU-hours.", "These runs were for 6 cuts of its faces together."]}}